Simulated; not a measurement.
{"formula": "Ta2Mo2O11", "space_group": "R-3m", "property": "orbital make-up of the electronic states", "method": {"name": "r²SCAN+rVV10, with Löwdin's projections of the states", "program": "our DFT code", "known_error": "In our tests on 61 crystals, our DFT code and VASP agreed within 0.05 eV on a centre and 1 point on a share nine times in ten, but another choice of orbitals often changes a share by 10 to 60% of itself, and typically moves a centre by 0.1 eV, or by 0.3 for an early metal's d and 0.7 for a metal's p."}, "notes": ["Our DFT code projects the states on free atoms' orbitals, made orthogonal by Löwdin's method, and our own script averages over energy, so counts and shares are approximate.", "A shell's centre is the mean energy of the middle 80% of its filled states, over all its element's atoms, and its marks are the means around their 10% and 90% points. Its count includes its share of the bonds, so a formally empty shell has one too.", "What a shell has below the lowest energy that is counted, as in the 2s bands of N, O and F, is left out, so its count can be short.", "Energies are from the valence-band top, and states are counted down to −12 eV. A shell may have gaps between its marks, so its centre is a mean and needn't be a level. Weight in a distant band can pull a mark far out, and the centre too.", "The shares of the highest filled and the lowest empty state are means over any states that are degenerate with them. Those within 0.3 eV can differ, since a flatter band nearby can outweigh that state.", "The rest of the states lies in shells that aren't named, such as most elements' outer s, or in no orbital, as between the atoms. Most metals' empty p shells aren't projected on, so their neighbours' counts and shares take in part of that weight.", "These states are calculated without spin–orbit coupling, which would split Ta 5d.", "The remaining notes are on the crystal's structure and ground state.", "In a wide-gap oxide of Ti, V, Nb, Ta, Mo or W, the gap in r²SCAN+rVV10 is typically 0 to 15% below the measured edge of absorption, by our tests.", "With spin–orbit coupling a gap in r²SCAN+rVV10 is usually too narrow, so it needn't be nearer the real one than the gap without."], "structure": {"cell": {"a": 5.639, "c": 24.921}, "sites": [["Ta", "6c", 0, 0, 0.127], ["Mo", "6c", 0, 0, 0.3842], ["O", "6c", 0, 0, 0.3159], ["O", "9d", 0.5, 0, 0.5], ["O", "18h", 0.1615, 0.8385, 0.0751]], "relaxed_in": "r²SCAN+rVV10", "starting_structure": "a calculated one from the Materials Project"}, "values": {"filled_shells": {"Ta 5d": {"electrons_per_atom": 2.2, "centre_eV": -3.66, "lower_mark_eV": -5.4, "upper_mark_eV": -1.9}, "Mo 4d": {"electrons_per_atom": 3.4, "centre_eV": -3.76, "lower_mark_eV": -5.2, "upper_mark_eV": -2.4}, "O 2p": {"electrons_per_atom": 4.8, "centre_eV": -2.17, "lower_mark_eV": -4.8, "upper_mark_eV": -0.4}}, "shares_within_0.3_eV_of_the_valence_band_top_percent": {"O 2p": 98, "the rest": 1}, "shares_within_0.3_eV_of_the_conduction_band_bottom_percent": {"Ta 5d": 54, "Mo 4d": 31, "O 2p": 13, "the rest": 2}, "shares_of_the_highest_filled_state_percent": {"O 2p": 99, "the rest": 1}, "shares_of_the_lowest_empty_state_percent": {"Ta 5d": 57, "Mo 4d": 32, "O 2p": 9, "the rest": 2}}, "ground_state": {"method": "r²SCAN+rVV10", "program": "our DFT code", "energy_above_hull_meV_per_atom": 16, "magnetic_order": "none"}, "run_times": {"this_property": ["Our DFT code, r²SCAN+rVV10 single point with density of states (15 atoms, 6×6×6 k-mesh, 12×12×12 k-mesh for the density of states): 20 s on 16 vCPUs (AMD EPYC)."]}}